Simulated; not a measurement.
{"formula": "CsGeI2Br", "space_group": "Cm", "property": "refractive index and optical absorption", "method": {"name": "r²SCAN+rVV10 by independent particles, moved to HSE06's gap, without excitons, local fields, phonons or spin–orbit coupling", "program": "dft", "known_error": "In our tests on 54 crystals with direct gaps over 1.2 eV, it missed the refractive index measured below the gap by 3% on average, while Abbe numbers were about a quarter too high, and absorption near the edge was often only half the measured."}, "notes": ["If p, d or f levels of I form a band edge, spin–orbit coupling mixes them, which can shrink the spread between polarisations.", "The onsets share the error of HSE06's gap. In our tests on 31 oxides and halides of Zn, Cd, Ga, In, Ge, Sn or Sb, HSE06's gap was nearly always narrower than the measured one, by 0.55 eV on average.", "If this is a halide perovskite, its gap with the coupling is far too narrow: in our tests by 0.5 eV with germanium, and in static cubic cells by 1.1 to 2.1 with tin and 1.5 with lead.", "Coordinates of k are in the reciprocal axes of the conventional cell."], "caution": "Some of these results are doubtful; see the notes after them.", "structure": {"cell": {"a": 8.446, "b": 8.316, "c": 5.646, "beta": 91.41}, "sites": [["Cs", "2a", 0, 0, 0], ["Ge", "2a", 0.4758, 0, 0.5437], ["I", "4b", 0.2534, 0.2488, 0.4981], ["Br", "2a", 0.4957, 0, 0.9856]], "relaxed_in": "r²SCAN+rVV10", "starting_structure": "a calculated one, made by putting other elements into a structure from the Materials Project or the Crystallography Open Database and relaxing it with the learned potential PET-OMat"}, "values": {"refractive_index_at_long_wavelengths": 2.55, "electronic_permittivity": 6.52, "refractive_index_at_589_nm": 3.05, "refractive_index_at_589_nm_by_polarisation": {"along c": 2.42, "perpendicular to the bc plane": 3.29, "along b": 3.38}, "birefringence_at_long_wavelengths": 0.51, "birefringence_at_589_nm": 0.961, "abbe_number": null, "onset_of_direct_absorption_at_1_per_μm_eV": 1.21, "onset_above_band_gap_eV": 0.09, "onset_of_direct_absorption_at_10_per_μm_eV": 1.98, "direct_absorption_at_589_nm_per_μm": 14, "efficiency_of_an_ideal_solar_cell_0.5_μm_thick_by_direct_absorption_percent": 30.4}, "ground_state": {"method": "r²SCAN+rVV10", "program": "dft", "energy_above_hull_meV_per_atom": 4, "magnetic_order": "none"}, "notes_on_the_results": {"notes": ["Every transition is moved up by 0.28 eV, which makes the least direct gap 1.12 eV, as in HSE06. That is also its band gap.", "The transition across r²SCAN+rVV10's least direct gap, at the zone-boundary point k = (1, 0, −0.5), is allowed: its Kane energy 2|p|²/m is 3.84 eV, as a mean over polarisations.", "Some polarisation reaches 1 per μm at 1.13 eV, and at 1.70 eV all of them do, a spread of 0.56 eV. The first polarisation lies at 8° from a and the last perpendicular to the ab plane, 85° apart.", "Up to 8 eV, the mean ε₂, smoothed by 0.1 eV, has peaks of 7.0 at 3.0 eV and 5.3 at 7.2 eV.", "Light of 589 nm lies above the direct gap, so the index there is the real part of a complex one, which we haven't tested and which can change fast with the wavelength. The mean index doesn't rise from 656 nm to 486, where it is 2.98 and 2.79, so it has no Abbe number.", "Sunlight (AM1.5G) offers 43.8 mA/cm² above the band gap of 1.12 eV, of which a film 500 nm thick on a mirror, with no reflection at its front, absorbs 40.0. With only the radiative loss of a perfect absorber with that gap, a film's efficiency would be 30.4%.", "Spin–orbit coupling, which is left out, narrows the least direct gap by 0.09 eV, and may move the onsets by as much.", "The remaining notes are on the crystal's structure and ground state.", "At its size, the gap in r²SCAN+rVV10 is typically 20 to 40% too narrow, by our tests, and can be under half the real one."]}, "run_times": {"this_property": ["HSE06 single point with band energies (5 atoms, 80 k-points, bands at 2 k-points): 12 s on 16 vCPUs (AMD EPYC).", "r²SCAN+rVV10 single point with independent-particle optics (5 atoms, 96 k-points, 48-point k-mesh for the optics, 66 bands, k·p interpolation between the k-points): 84 s on 4 vCPUs (Intel Xeon).", "r²SCAN+rVV10 single point with independent-particle optics (5 atoms, 96 k-points, 1 k-point for the optics, 10 empty bands): 50 s on 4 vCPUs (Intel Xeon).", "Together these used 12 vCPU-minutes."]}}